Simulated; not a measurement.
{"formula": "BaPtAs", "space_group": "P-6m2", "property": "Bader charges", "method": {"name": "r²SCAN+rVV10, with Bader's analysis of the density", "program": "our DFT code", "known_error": "In our tests on over 100 crystals, our DFT code's and VASP's mean charges of an element differed by 0.01 e in the median, and by about 0.3 e at most, in perchlorates, where our DFT code's match a calculation with all the electrons."}, "notes": ["A Bader charge is not an oxidation state: in a salt it's usually smaller, and in an alloy it also counts how the atoms share the space.", "Our own script averages the atoms' charges, and gives any maximum of the density on a bond between two like atoms of a non-metal or metalloid to those atoms.", "Electrons between the atoms, as in an electride, count as an atom's unless the density has a maximum there.", "The values leave out spin–orbit coupling."], "structure": {"cell": {"a": 4.314, "c": 4.774}, "sites": [["Ba", "1a", 0, 0, 0], ["Pt", "1d", "1/3", "2/3", 0.5], ["As", "1f", "2/3", "1/3", 0.5]], "relaxed_in": "r²SCAN+rVV10", "starting_structure": "a calculated one from the Alexandria database"}, "values": {"mean_charges_e": {"Ba": 1.33, "Pt": -0.85, "As": -0.49}, "mean_basin_volumes_Å3": {"Ba": 25.8, "Pt": 27.0, "As": 24.1}}, "ground_state": {"method": "r²SCAN+rVV10", "program": "our DFT code", "energy_above_hull_meV_per_atom": 23, "magnetic_order": "none"}, "notes_on_the_results": {"notes": ["The remaining notes are on the crystal's structure and ground state.", "The crystal lies 23 meV per atom above another structure of this formula, one from the Materials Project in space group P2_13.", "Spin–orbit coupling takes the ground state's density of states at the Fermi level from 0.55 to 0.68 per eV per atom."]}, "run_times": {"this_property": ["Our DFT code, r²SCAN+rVV10 single point with Bader charges (3 atoms, 3,584 k-points): 22 s on 4 vCPUs (AMD EPYC)."]}}